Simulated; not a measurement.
{"property": "binding energies and charge levels of a defect pair", "host": "wurtzite AlN", "formula": "AlN", "space_group": "P6_3mc", "defect": "Ga on a site of Al next to Y on a site of Al", "symbol": "Ga_Al–Y_Al", "method": "The defects' values and the gaps are calculated by DFT, and not measured. The main ones are the hybrid HSE06's, with PBE0's and r²SCAN's beside them where those were obtained. The program is the DFT code, a plane-wave PAW code, at 420 eV, with one mean-value k-point in each supercell. In every functional the cell is held at r²SCAN's lattice, and the host's sites and the distances between them are r²SCAN's. At each charge r²SCAN relaxed many starts in the small cell (sites, bonds made or broken, spins and random moves), and the best of those in the main cell. HSE06 then relaxed the best few at the charges that might be stable, with further starts where a carrier might settle on one atom. PBE0, whose gap is wider, relaxed HSE06's lowest states again. Charged cells have Kumagai and Oba's correction (Phys. Rev. B 89, 195205), by our own code, with the static permittivity. Band edges are the perfect crystal's in the same functional, a hybrid's from a coarse mesh plus r²SCAN's change to a fine one, and they aren't shifted to the measured gap. As a check of the size, r²SCAN's lowest structures were relaxed again in the large cell. There is no spin–orbit coupling, dispersion term or vibrational energy. Each run's spin is collinear and fixed. Open shells with no net spin were tried only on dangling bonds in a covalent crystal, or where some moments had turned over by themselves. Holes on separate anions were mostly tried only with parallel spins, so their net spin is undecided.", "known_error": "Against 60 measured levels of pairs, most of them in Si and none a deep one in an oxide, this method's HSE06 missed by 0.09 eV on average and by at most 0.42, so close levels or spins may be in the wrong order, and 14 of the 60 came out metastable or at or beyond a band's edge. Against 18 measured binding energies HSE06 missed by 0.21 eV on average and by at most 0.74, nearly always binding too strongly. Other functionals' values weren't checked against measurements. Levels in wide-gap oxides and nitrides are probably less sure, since they move with the share of exact exchange. The large cell moved about 95% of r²SCAN's levels and bindings by 0.09 eV or less, though it tends to move a layered host's further. Searching 61 defects again, with three times the random moves, found a lower state in HSE06 for 5 of them, by 0.2 to 0.5 eV, and at 7 of 183 stable charges.", "definitions": "The two parts are nearest neighbours of their kinds of site, and an interstitial lies beside its partner or on an atom beside it. A binding energy is the separate parts' energy less the pair's, so it's positive where they attract. At a fixed charge the parts share it in the cheapest way that their counted states allow, which may leave a hole (h⁺) or an electron (e⁻) to the crystal. At a given Fermi level each has its own stable charge, and electrons come and go at that level. A neutral defect is the lowest of its neutral state and its charged ones with their carriers given to the crystal, at the band's edge or self-trapped. Each charge has the lowest sites, shape and spin that were found for it, so a level may join states on unlike sites. Levels are thermodynamic. Stable charges, structures and unlabelled values are HSE06's. A level at or just beyond an edge is of a localised state, and may lie inside the real gap, above all where HSE06's is too narrow. Another functional's values are for the same charges, from its own valence band, and may lie outside its own gap. They're left out where no such state was obtained in it, or its lowest isn't counted. A state isn't counted if a carrier has over 30% of its weight spread on the far half of the atoms, so shallow, hydrogen-like levels are missing, and such a donor or acceptor shows as charged across the gap. Nor is one in which the host breaks down at an extreme charge, by joining its anions with more holes than the parts bring or by further atoms leaving their sites, though most that have a milder charge's shape do count, as do most pairs with v_O at +2. Such states weren't searched in full. A state's energy is its cell's less the perfect cell's, with its electrons exchanged at the valence band's top and no reservoir for its atoms. Its nearest atoms are in Å from its middle. An atom's moment is the spin in its share of the cell, which can be a neighbour's dangling bond's. A small v is a vacancy.", "notes_with_values_in_HSE06_unless_they_name_another_method": [], "band_gap_eV": {"HSE06": 5.6, "PBE0": 6.32, "r2SCAN": 4.88}, "binding_energies": {"at_fixed_charge": [{"reaction": "Ga_Al(0) + Y_Al(+1) → Ga_Al–Y_Al(+1)", "binding_eV": {"HSE06": 0.01, "PBE0": 0.01, "r2SCAN": 0.01, "r2SCAN_in_the_large_cell": 0.03}}, {"reaction": "Ga_Al(0) + Y_Al(0) → Ga_Al–Y_Al(0)", "binding_eV": {"HSE06": -0.01, "PBE0": -0.01, "r2SCAN": -0.01, "r2SCAN_in_the_large_cell": 0.0}}], "by_fermi_level_in_HSE06": [{"fermi_level": "the valence band's top", "reaction": "Ga_Al(0) + Y_Al(+1) → Ga_Al–Y_Al(+1)", "binding_eV": {"HSE06": 0.01}}, {"fermi_level": "mid-gap", "reaction": "Ga_Al(0) + Y_Al(0) → Ga_Al–Y_Al(0)", "binding_eV": {"HSE06": -0.01}}, {"fermi_level": "the conduction band's bottom", "reaction": "Ga_Al(0) + Y_Al(0) → Ga_Al–Y_Al(0)", "binding_eV": {"HSE06": -0.01}}], "between_neutral_defects_in_HSE06": {"binding_eV": {"HSE06": -0.01}, "with_their_carriers_in_the_crystal": []}, "further_apart_in_r2SCAN": {"charge": 0, "about": "Some pairings beyond nearest neighbours, on the nearest pair's kinds of site, each relaxed once at its spin, with no search. A negative energy means that it's bound more strongly.", "pairings": [{"sites_apart_Å": 4.37, "energy_above_the_nearest_pair_eV": {"r2SCAN": -0.02}}, {"sites_apart_Å": 4.37, "energy_above_the_nearest_pair_eV": {"r2SCAN": -0.01}}]}}, "stable_charges_in_HSE06": [1, 0], "charge_transition_levels": [{"transition": "(+1/0)", "above_valence_band_eV": {"HSE06": 0.14, "PBE0": 0.5, "r2SCAN": -0.22, "r2SCAN_in_the_large_cell": -0.22}, "below_conduction_band_in_HSE06_eV": 5.46}], "levels_at_or_just_beyond_an_edge_in_HSE06": [{"transition": "(0/-1)", "above_valence_band_eV": {"HSE06": 5.85, "r2SCAN": 5.22}, "below_conduction_band_in_HSE06_eV": -0.25}], "parts_alone": {"Ga_Al": {"stable_charges_in_HSE06": [0], "charge_transition_levels": []}, "Y_Al": {"stable_charges_in_HSE06": [1, 0], "charge_transition_levels": [{"transition": "(+1/0)", "above_valence_band_eV": {"HSE06": 0.12, "PBE0": 0.48, "r2SCAN": -0.23, "r2SCAN_in_the_large_cell": -0.25}, "below_conduction_band_in_HSE06_eV": 5.48}], "levels_at_or_just_beyond_an_edge_in_HSE06": [{"transition": "(0/-1)", "above_valence_band_eV": {"HSE06": 5.86, "PBE0": 6.24, "r2SCAN": 5.24, "r2SCAN_in_the_large_cell": 5.26}, "below_conduction_band_in_HSE06_eV": -0.26, "below_conduction_band_in_PBE0_eV": 0.08}]}}, "states": [{"method": "HSE06", "charge": 2, "stable_for_fermi_levels_eV": null, "net_spin_μB": 2, "structure": "One Y lies on a 4-fold site of Al, with 5 N at 2.12 to 2.85 Å. One Ga lies on a 4-fold site of Al, with 4 N at 1.91 to 1.98 Å. Those two atoms are 3.21 Å apart. Its largest moments, in μB, are 0.66 on N, 0.64 on N and 0.10 on Y.", "energy_eV": {"HSE06": -6555.115}, "of_which_Kumagai_Oba_correction_eV": 1.131}, {"method": "HSE06", "charge": 1, "stable_for_fermi_levels_eV": [0.0, 0.14], "net_spin_μB": 1, "structure": "One Ga lies on a 4-fold site of Al, with 4 N at 1.90 to 1.97 Å. One Y lies on a 4-fold site of Al, with 5 N at 2.14 to 2.85 Å. Those two atoms are 3.15 Å apart. Its largest moments, in μB, are 0.69 on N.", "energy_eV": {"HSE06": -6555.559}, "of_which_Kumagai_Oba_correction_eV": 0.382, "nearest_atoms": ["Ga 1.57 -0.04 0.09", "Y -1.57 0.04 -0.09", "N 3.06 0.93 -0.58", "N 1.42 -1.84 -0.57", "N 1.43 0.00 2.00", "N 0.23 1.14 -0.72", "N -1.67 -2.02 -0.62", "N -3.41 1.01 -0.62", "N -1.66 0.01 2.10"], "next_state_found": {"method": "HSE06", "higher_by_eV": {"HSE06": 0.03}, "net_spin_μB": 1, "structure": "One Ga lies on a 4-fold site of Al, with 4 N at 1.92 to 1.95 Å. One Y lies on a 4-fold site of Al, with 5 N at 2.14 to 2.84 Å. Those two atoms are 3.19 Å apart. Its largest moments, in μB, are 0.68 on N."}}, {"method": "HSE06", "charge": 0, "stable_for_fermi_levels_eV": [0.14, 5.6], "net_spin_μB": 0, "structure": "One Ga lies on a 4-fold site of Al, with 4 N at 1.92 to 1.94 Å. One Y lies on a 4-fold site of Al, with 5 N at 2.15 to 2.92 Å. Those two atoms are 3.19 Å apart.", "energy_eV": {"HSE06": -6555.424}, "of_which_Kumagai_Oba_correction_eV": 0, "nearest_atoms": ["Ga 0.79 0.46 1.31", "Y -0.79 -0.46 -1.31", "N -0.84 -0.48 0.88", "N 0.78 0.45 3.25", "N 2.35 -0.48 0.64", "N 0.76 2.28 0.64", "N -2.57 0.58 -1.92", "N 1.00 0.58 -1.92", "N -0.79 -2.53 -1.92"], "next_state_found": {"method": "HSE06", "higher_by_eV": {"HSE06": 0.03}, "net_spin_μB": 0, "structure": "One Y lies on a 4-fold site of Al, with 5 N at 2.15 to 2.93 Å. One Ga lies on a 4-fold site of Al, with 4 N at 1.92 to 1.97 Å. Those two atoms are 3.09 Å apart."}}, {"method": "HSE06", "charge": -1, "stable_for_fermi_levels_eV": null, "net_spin_μB": 1, "structure": "One Ga lies on a 4-fold site of Al, with 4 N at 1.95 to 2.02 Å. One Y lies on a 4-fold site of Al, with 5 N at 2.15 to 2.96 Å. Those two atoms are 2.93 Å apart. Its largest moments, in μB, are 0.21 on Ga and 0.19 on Y.", "energy_eV": {"HSE06": -6549.576}, "of_which_Kumagai_Oba_correction_eV": 0.022}, {"method": "HSE06", "charge": -2, "stable_for_fermi_levels_eV": null, "net_spin_μB": 0, "structure": "One Ga lies on a 4-fold site of Al, with 3 N at 2.03 to 2.09 Å. One Y lies on a 4-fold site of Al, with 5 N at 2.13 to 3.06 Å. Those two atoms are 2.79 Å apart. Of the host's other atoms, these have drawn together: N–Al from 3.08 to 2.00 Å.", "energy_eV": {"HSE06": -6543.763}, "of_which_Kumagai_Oba_correction_eV": 0.427}], "search": {"charges_tried": [-2, -1, 0, 1, 2, 3, 4], "r2SCAN_relaxations_in_the_small_cell": 349, "r2SCAN_relaxations_in_the_main_cell": 37, "HSE06_relaxations": 15}, "host_crystal": {"lattice": "relaxed in r²SCAN", "primitive_cell_Å": ["3.1066 0.0000 0.0000", "-1.5533 2.6904 0.0000", "0.0000 0.0000 4.9785"], "atoms_Å": ["Al 0.0000 1.7936 0.0010", "Al 1.5533 0.8968 2.4902", "N 0.0000 1.7936 1.9008", "N 1.5533 0.8968 4.3900"], "static_permittivity_in_r2SCAN_xx_yy_zz": [7.7, 7.7, 9.1], "supercells": {"small": {"atoms": 72, "nearest_image_Å": 9.6}, "main": {"atoms": 160, "nearest_image_Å": 12.4, "matrix": [[-4, 0, 0], [1, -2, 2], [2, 5, 0]], "k_point": [0.188, 0.145, 0.25]}, "large": {"atoms": 320, "nearest_image_Å": 15.9}}}, "run_times": ["search of many r²SCAN relaxations, four at a time, in the small cell, 9 runs (72 atoms): 300 to 898 s each on 16 vCPUs (AMD EPYC).", "r²SCAN relaxation, in the main cell, 41 runs: 26 to 173 s each on 8 vCPUs (AMD EPYC, Intel Xeon).", "HSE06 band edges, in the primitive cell (4 atoms): 8 s on 32 vCPUs (AMD EPYC).", "r²SCAN band edges, in the primitive cell, 2 runs (4 atoms): 6 to 10 s each on 32 vCPUs (AMD EPYC).", "HSE06 relaxation, in the main cell, 16 runs: 5 to 12 s each on one H100.", "r²SCAN relaxation, in the large cell: 29 s on 32 vCPUs (AMD EPYC).", "r²SCAN relaxation, in the large cell, 2 runs: 5 to 7 s each on one H100.", "PBE0 relaxation, in the main cell, 3 runs: 4 to 9 s each on one H100.", "PBE0 band edges, in the primitive cell (4 atoms): 9 s on 32 vCPUs (AMD EPYC)."]}